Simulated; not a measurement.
{"formula": "CeZn2", "space_group": "Imma", "property": "altermagnetism and spin splitting", "method": {"name": "r²SCAN", "program": "dft", "known_error": "Its classing of a given order agreed with a second analysis for all 137 antiferromagnets in our tests, so it is as sure as the calculated order and structure."}, "notes": ["The remaining notes are on the crystal's structure and ground state.", "r²SCAN leaves the 4f electron of trivalent Ce at the Fermi level, which can make an insulator a metal. A partly filled 4f shell has several states in r²SCAN, and a calculation can end in one that is up to 0.1 eV per atom above the lowest.", "r²SCAN can give a metal moments that are too large, or that the real one lacks, and can choose the wrong order."], "caution": "The crystal's structure or ground state is in some doubt; see the notes after the results.", "values": {"is_altermagnet": false, "largest_spin_moment_within_a_sphere_μB": 1.01}, "measured": ["Measured: ordered moment 1.6 μB (orthorhombic, for Ce, 4.2 K).", "Measured: ordered moment 1.5 μB (KHg2 type, for Ce, neutron diffraction)."], "structure": {"cell": {"a": 4.617, "b": 7.463, "c": 7.379}, "sites": [["Ce", "4e", 0, 0.25, 0.0453], ["Zn", "8h", 0, 0.0633, 0.6638]], "relaxed_in": "r²SCAN", "starting_structure": "a measured one from the Crystallography Open Database"}, "ground_state": {"method": "r²SCAN", "program": "dft", "energy_above_hull_meV_per_atom": 0, "magnetic_order": "antiferromagnetic", "kind_of_order_is_decided_in_this_method": false}, "notes_on_the_results": {"notes": ["In the calculated order, spins are opposed in 1/4 of the Ce–Ce pairs at 3.80 Å and in none at 4.62 Å. The real crystal's pattern can be another.", "It isn't an altermagnet, since a translation takes one spin's atoms to the other's, which makes the two spins' bands the same at every k-point. None of the orders that were searched is one.", "The remaining notes are on the crystal's structure and ground state.", "The magnetic order is undecided, since the lowest states are too close to rank with confidence.", "In its magnetic order, a distortion strains the crystal by up to 0.3%, which is averaged out in the structure that is given."]}}